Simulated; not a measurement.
{"formula": "LaIrSn2", "space_group": "Cmcm", "property": "electric field gradients and quadrupole couplings", "method": {"name": "r²SCAN", "program": "dft", "known_error": "These runs use's own PAW data, which differ from the ground state's."}, "notes": ["The gradients are for atoms at rest. Vzz is the tensor's principal value of largest size. A coupling is the size of eQVzz/h, for the isotope's tabulated quadrupole moment Q (Stone, IAEA, INDC(NDS)-0833, 2021). A site's number counts its element's sites in the structure's order.", "Spin–orbit coupling is left out, which can move the gradients at and beside Ir and Sn. In our tests it moved some heavy elements' by next to nothing, and Bi's in Bi₂Se₃ by over half."], "caution": "Some of these results are doubtful; see the notes after them.", "structure": {"cell": {"a": 4.564, "b": 19.001, "c": 4.627}, "sites": [["La", "4c", 0, 0.1139, 0.25], ["Ir", "4c", 0, 0.322, 0.25], ["Sn", "4c", 0, 0.4566, 0.25], ["Sn", "4c", 0, 0.749, 0.25]], "relaxed_in": "r²SCAN", "starting_structure": "a calculated one from the Alexandria database"}, "values": {"sites": {"La": {"Vzz_1e21_V_per_m2": 7.93, "asymmetry": 0.21, "isotope": "139La", "quadrupole_coupling_size_MHz": 39.5, "highest_NQR_line_MHz": 8.43}, "Ir": {"Vzz_1e21_V_per_m2": -2.1, "asymmetry": 0.02, "Vzz_axis": "along b (towards a neighbouring Sn)", "isotope": "191Ir", "quadrupole_coupling_size_MHz": 41.5, "highest_NQR_line_MHz": 20.8}, "Sn1": {"Vzz_1e21_V_per_m2": 12.3, "asymmetry": 0.66}, "Sn2": {"Vzz_1e21_V_per_m2": -7.38, "asymmetry": 0.12}}}, "ground_state": {"method": "r²SCAN", "program": "dft", "energy_above_hull_meV_per_atom": 13, "magnetic_order": "none"}, "notes_on_the_results": {"notes": ["By Löwdin's projections in the DFT code, Ir's d orbitals hold 8.23 electrons, and dxy + dx²−y² − (dxz + dyz)/2 − dz² is −0.04, with z along the axis of Vzz. These counts move charge from anions to cations, so they compare only between sites with like neighbours, and to about 0.03 electron. A positive imbalance makes Vzz more positive, but uneven p orbitals, which aren't counted, often outweigh it.", "The gradient at Ir is less sure than the known error says.", "At La, Sn1 and Sn2, a coarser mesh of k-points may change the gradient by up to a quarter, or by 0.04 × 10²¹ V/m² where it is small.", "The remaining notes are on the crystal's structure and ground state.", "The crystal lies 13 meV per atom above another structure of this formula, one built by analogy with a form of LaRhSn₂, in space group Cmcm too but with its atoms arranged differently."]}, "run_times": {"this_property": ["r²SCAN single point with electric field gradients (8 atoms, 1,944 k-points): 4.1 min on 4 vCPUs (Intel Xeon).", "r²SCAN single point with electric field gradients on a coarser k-mesh as a check (8 atoms, 1,050 k-points): 57 s on 4 vCPUs (Intel Xeon).", "r²SCAN single point (8 atoms, 540 k-points): 48 s on 4 vCPUs (Intel Xeon).", "Together these used 23 vCPU-minutes."]}}